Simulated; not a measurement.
{"formula": "BaV10O15", "space_group": "Cmce", "property": "a calculation that gave no result", "of": {"calculation": "the dielectric response"}, "method": {"name": "the dielectric response, for the crystal as relaxed in r²SCAN+U (U = 1 eV on V)", "program": "dft"}, "notes": ["Perturbation theory here doesn't take r²SCAN+U with spin. So this calculation moves atoms for the vibrations and the Born charges, and takes the electronic permittivity from HSE06, or failing that from PBEsol. It also repeats the whole in PBEsol, for comparison.", "The remaining notes are on the crystal's structure and ground state.", "In our tests on oxides, the gap in r²SCAN with a U missed measured ones by 0.5 eV on average, and was about as often too wide as too narrow.", "r²SCAN+U can choose the wrong magnetic order, or give one to a crystal that really has none."], "caution": "The crystal's structure or ground state is in some doubt; see the notes after the results.", "structure": {"cell": {"a": 11.58, "b": 10.174, "c": 9.547}, "sites": [["Ba", "4a", 0, 0, 0], ["V", "8f", 0, 0.1773, 0.3687], ["V", "16g", 0.1248, 0.0861, 0.6416], ["V", "16g", 0.2442, 0.166, 0.1186], ["O", "4b", 0.5, 0, 0], ["O", "8d", 0.2601, 0, 0], ["O", "8e", 0.25, 0.3223, 0.25], ["O", "8f", 0, 0.1573, 0.7542], ["O", "16g", 0.123, 0.2381, 0.5032], ["O", "16g", 0.1258, 0.0866, 0.2578]], "relaxed_in": "r²SCAN+U (U = 1 eV on V)", "starting_structure": "a measured one from the Crystallography Open Database"}, "ground_state": {"method": "r²SCAN+U", "program": "dft", "energy_above_hull_meV_per_atom": 0, "magnetic_order": "antiferromagnetic", "kind_of_order_is_decided_in_this_method": false}, "notes_on_the_results": {"notes": ["It was stopped before it finished.", "The remaining notes are on the crystal's structure and ground state.", "The magnetic order is undecided, since the lowest states are too close to rank with confidence.", "In its magnetic order, a distortion strains the crystal by up to 0.3% and shifts atoms by up to 0.01 Å, which is averaged out in the structure that is given."]}, "run_times": {"this_calculation": ["r²SCAN+U finite-difference Γ-point phonons with their ground state, unfinished (52 atoms, 40 k-points, spin-polarised): 5.2 h on 16 vCPUs (AMD EPYC)."]}}